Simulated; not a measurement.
{"material": "amorphous SiO₂/largely crystalline HfO₂ with an oxide layer of 75% Nb and 25% Mg", "family": "dipole layers between amorphous silica and largely crystalline hafnia", "design": {"dopant": "Mg", "codopant": "Nb", "share": 75}, "added_cations_1e14_per_cm2": {"Mg": 1.81, "Nb": 5.44}, "method": "Learned potentials made this structure. NEP89 quenched the two films, and PET-MAD relaxed them, and then, with every mass set to 25 u, melted the middle of the stack at 5000 K, held it at 3200 K for 4.5 ps, cooled it to 1400 K in 9 ps and then to 100 K, and relaxed it. r²SCAN at 500 eV (PAW, Γ point, dipole correction) then relaxed it for up to 12 steps, towards 0.12 eV/Å. Atoms tagged 0 stayed where the potentials put them, and those tagged 2 moved as one body. The undoped stacks' and crystalline oxides' values were calculated beforehand in the DFT code, with the same PAW files. A threshold shift is the vacuum step of a blank, which is the same stack with a layer of HfO₂, less this stack's.", "check_against_measurements": "This method missed its check: for six elements, differences between mean shifts were 0.32 V off, where 0.25 was allowed and predicting no change gives 0.44. That supports a large change's direction, and not its size. The other quantities are unchecked. No measured shift was compared for Nb.", "limits": "There is no silicon channel, gate metal or fixed charge, and the layer was put at the interface by hand. The potentials have no explicit long-range electrostatics. PET-MAD's energies favour large dipoles more than r²SCAN's do, so it probably exaggerates differences between layers. The slab's free faces can set its gap. The melt's height is fixed by an assumed volume for each oxide, which the added thickness mostly repeats.", "note": "This is one small glass. Its step scatters from glass to glass by 0.6 to 1.2 V, depending on the layer, so only the mean of many is a prediction. A state's shares are as the DFT code divides it among the atoms, and another division would give other shares.", "zero_of_the_shifts": "The blank only adds HfO₂ to HfO₂, which should shift nothing, yet its vacuum step lies 0.26 ± 0.05 V from that of the stack with no layer, for an unknown cause. So the zero of these shifts is unsure by about that much, and those from the blank were mostly more negative than the measured ones. This layer's mean shift is negative from the blank and positive from the stack with no layer, so the calculation doesn't show which way it moves a threshold.", "threshold_shift_of_all_cells_V": {"mean": -0.23, "standard_error": 0.07, "cells": 128, "mean_from_the_stack_with_no_layer": 0.035}, "r2SCAN": {"vacuum_step_hafnia_less_silica_eV": -1.752, "slab_gap_eV": 3.002, "highest_filled_state_shares": {"O": 0.95, "Si": 0.04, "Hf": 0.0, "Nb": 0.0, "Mg": 0.01}, "lowest_empty_state_shares": {"O": 0.34, "Si": 0.01, "Hf": 0.05, "Nb": 0.6, "Mg": 0.01}, "threshold_shift_V": 0.786, "largest_force_left_eV_per_angstrom": 0.078, "dopants": {"Mg": {"effective_coordination_number": 3.89, "oxygen_bond_angstrom": 1.995, "share_of_its_oxygens_on_Si": 0.62, "share_of_its_oxygens_on_Hf": 0.38}, "Nb": {"effective_coordination_number": 4.38, "oxygen_bond_angstrom": 1.903, "share_of_its_oxygens_on_Si": 0.39, "share_of_its_oxygens_on_Hf": 0.35}}, "Si_O_Si_bridges": 41, "oxygens_on_one_Si": 14, "O_O_bonds": 0}, "HSE06_on_that_structure": {"vacuum_step_hafnia_less_silica_eV": -1.872, "slab_gap_eV": 4.155}, "structure_from_the_learned_potentials": {"cell_angstrom": [10.5, 10.5, 29.0], "elements": "O Si Si Si O O O Si O O O O O O O Si O O Si Si O O Si O O Si O O Si O Si O Si O Si O O O Si O O O O O Si Si O O O Si O O O O Si O O Si O O O O O Si O Si O Si Si Si O O O O Hf O O O Hf Hf O Hf O Hf Hf O O Hf O O O O Hf O O O O Hf Hf O O O Hf O O Hf O O O O Hf O Hf Hf O O Hf Hf Hf O O O O O O O O O Hf O O Hf Hf Hf Hf O O O O Hf O O O O O O O O Nb O Mg O O O O Mg Nb O Nb O O Nb O Nb O Nb O O O", "tags": "0001010110010101001110110111000101111000000100001001010101111010110001011212121111122222121211121222222211212221121212112122121111212212112221111111111111111111111111111", "positions_angstrom": [[7.743, 0.365, 5.408], [9.655, 6.299, 8.026], [7.18, 1.645, 6.283], [8.228, 7.172, 15.211], [1.966, 5.513, 5.61], [2.856, 4.028, 9.582], [10.245, 7.582, 7.241], [2.466, 9.671, 10.146], [0.946, 10.111, 10.572], [6.762, 8.245, 5.213], [7.498, 1.3, 7.861], [8.834, 9.675, 12.047], [8.402, 5.485, 7.376], [1.223, 2.199, 10.909], [0.429, 5.288, 7.948], [9.78, 4.505, 15.842], [3.124, 0.401, 6.634], [3.268, 7.054, 7.372], [10.416, 6.166, 10.955], [3.051, 5.472, 10.363], [7.088, 6.509, 14.214], [9.973, 4.476, 5.656], [5.492, 6.761, 14.06], [10.264, 7.449, 11.962], [5.882, 6.712, 7.2], [4.894, 4.366, 12.622], [0.221, 0.785, 15.419], [7.345, 9.977, 9.904], [1.796, 0.036, 7.504], [5.55, 1.588, 6.083], [4.544, 6.226, 7.958], [3.166, 8.67, 11.227], [3.195, 3.532, 8.05], [9.552, 6.612, 9.603], [8.225, 0.26, 11.026], [0.538, 9.385, 13.508], [7.137, 1.167, 11.794], [1.057, 1.199, 8.398], [6.973, 10.341, 8.41], [4.412, 6.795, 5.074], [4.245, 4.676, 7.576], [9.366, 8.758, 5.222], [4.045, 2.17, 8.159], [5.083, 7.732, 12.847], [7.913, 9.271, 5.802], [8.308, 4.665, 5.978], [7.144, 5.593, 5.175], [2.264, 9.379, 8.549], [4.773, 5.255, 14.1], [2.872, 6.86, 5.794], [5.365, 10.351, 8.052], [4.216, 6.337, 9.547], [7.734, 9.245, 7.451], [3.329, 0.557, 10.342], [6.051, 6.814, 5.589], [9.38, 1.124, 10.236], [7.751, 3.126, 5.952], [9.753, 8.642, 12.884], [5.329, 2.017, 14.658], [9.762, 4.904, 11.647], [3.84, 5.265, 11.761], [1.903, 3.441, 7.038], [3.674, 3.832, 16.462], [0.908, 4.65, 6.515], [4.119, 2.921, 12.491], [4.042, 8.981, 12.596], [0.64, 10.018, 6.533], [0.274, 8.526, 6.042], [4.538, 0.976, 7.201], [0.479, 1.078, 9.97], [1.712, 7.989, 5.404], [9.269, 6.024, 15.686], [8.947, 3.498, 16.903], [2.15, 5.864, 22.105], [10.074, 2.524, 19.82], [10.123, 2.369, 21.898], [3.173, 9.033, 13.956], [2.15, 9.365, 22.108], [4.61, 2.403, 19.775], [4.548, 5.87, 19.821], [8.308, 1.937, 19.045], [9.874, 5.838, 19.771], [0.829, 4.337, 16.244], [3.616, 9.363, 23.505], [6.28, 0.62, 22.403], [7.396, 2.371, 22.106], [4.868, 5.869, 21.921], [6.28, 7.618, 22.404], [6.327, 4.501, 16.61], [4.911, 0.617, 23.878], [3.403, 7.539, 19.845], [7.726, 4.12, 23.922], [9.94, 9.222, 19.855], [3.477, 4.153, 19.526], [0.91, 2.368, 18.295], [7.393, 9.37, 22.108], [0.686, 9.43, 18.326], [3.616, 2.363, 23.505], [8.873, 2.368, 23.486], [10.165, 7.619, 23.853], [7.725, 0.621, 23.921], [10.121, 5.868, 21.898], [3.615, 5.863, 23.503], [4.868, 9.369, 21.922], [0.805, 7.653, 20.188], [1.991, 0.575, 18.691], [2.468, 7.613, 23.922], [8.777, 7.534, 20.098], [2.468, 4.114, 23.921], [4.911, 7.615, 23.879], [1.036, 0.614, 22.386], [5.873, 9.103, 18.257], [1.964, 7.746, 18.289], [1.036, 4.113, 22.384], [8.129, 0.833, 16.649], [2.468, 0.613, 23.926], [7.461, 3.871, 18.463], [8.873, 5.867, 23.486], [1.908, 4.271, 17.95], [0.818, 4.182, 20.178], [10.166, 4.115, 23.854], [5.448, 0.408, 16.769], [10.163, 0.618, 23.854], [4.911, 4.117, 23.88], [5.988, 7.59, 20.309], [4.869, 2.37, 21.922], [5.925, 0.585, 20.15], [4.957, 7.226, 15.55], [4.551, 9.325, 19.8], [0.75, 5.976, 18.274], [2.151, 2.362, 22.108], [7.308, 7.606, 18.646], [1.035, 7.614, 22.384], [8.872, 9.368, 23.486], [6.966, 0.54, 18.279], [7.395, 5.869, 22.107], [6.006, 4.133, 20.171], [5.617, 6.242, 18.172], [7.726, 7.618, 23.92], [6.28, 4.119, 22.404], [10.121, 9.368, 21.898], [3.201, 9.449, 18.248], [3.338, 0.614, 20.197], [2.203, 0.931, 13.225], [3.416, 1.955, 18.12], [9.381, 3.649, 14.497], [1.557, 6.075, 10.607], [7.533, 7.877, 16.501], [1.699, 9.862, 14.882], [2.878, 0.793, 15.849], [5.803, 8.984, 16.197], [6.388, 9.779, 14.454], [3.178, 6.036, 17.642], [6.446, 4.257, 12.375], [1.664, 8.575, 16.158], [8.369, 4.24, 12.734], [4.788, 5.416, 16.507], [8.971, 8.199, 14.232], [2.85, 1.696, 11.796], [8.283, 9.571, 18.818], [4.749, 10.455, 12.486], [6.261, 0.786, 13.518], [0.506, 0.621, 20.242], [9.17, 1.77, 15.489], [8.807, 4.117, 20.03], [4.318, 1.801, 16.321], [5.906, 2.448, 18.171], [8.258, 5.802, 18.37], [8.117, 1.384, 14.055]]}, "structure_after_r2SCAN": {"cell_angstrom": [10.5, 10.5, 29.0], "elements": "O Si Si Si O O O Si O O O O O O O Si O O Si Si O O Si O O Si O O Si O Si O Si O Si O O O Si O O O O O Si Si O O O Si O O O O Si O O Si O O O O O Si O Si O Si Si Si O O O O Hf O O O Hf Hf O Hf O Hf Hf O O Hf O O O O Hf O O O O Hf Hf O O O Hf O O Hf O O O O Hf O Hf Hf O O Hf Hf Hf O O O O O O O O O Hf O O Hf Hf Hf Hf O O O O Hf O O O O O O O O Nb O Mg O O O O Mg Nb O Nb O O Nb O Nb O Nb O O O", "tags": "0001010110010101001110110111000101111000000100001001010101111010110001011212121111122222121211121222222211212221121212112122121111212212112221111111111111111111111111111", "positions_angstrom": [[7.743, 0.365, 5.408], [9.655, 6.299, 8.026], [7.18, 1.645, 6.283], [8.28, 7.32, 15.11], [1.966, 5.513, 5.61], [2.869, 4.037, 9.591], [10.245, 7.582, 7.241], [2.468, 9.725, 10.132], [0.959, 10.17, 10.575], [6.762, 8.245, 5.213], [7.498, 1.3, 7.861], [8.881, 9.787, 12.004], [8.402, 5.485, 7.376], [1.196, 2.276, 10.859], [0.429, 5.288, 7.948], [9.81, 4.636, 15.716], [3.124, 0.401, 6.634], [3.268, 7.054, 7.372], [10.424, 6.222, 10.921], [3.038, 5.512, 10.337], [7.167, 6.654, 14.088], [9.973, 4.476, 5.656], [5.573, 6.872, 13.93], [10.27, 7.518, 11.904], [5.882, 6.712, 7.2], [4.926, 4.463, 12.534], [0.291, 0.891, 15.271], [7.342, 9.998, 9.909], [1.796, 0.036, 7.504], [5.55, 1.588, 6.083], [4.544, 6.226, 7.958], [3.193, 8.738, 11.196], [3.195, 3.532, 8.05], [9.535, 6.643, 9.586], [8.246, 0.337, 10.969], [0.65, 9.463, 13.373], [7.198, 1.317, 11.701], [1.057, 1.199, 8.398], [6.973, 10.341, 8.41], [4.412, 6.795, 5.074], [4.245, 4.676, 7.576], [9.366, 8.758, 5.222], [4.045, 2.17, 8.159], [5.16, 7.821, 12.707], [7.913, 9.271, 5.802], [8.308, 4.665, 5.978], [7.144, 5.593, 5.175], [2.264, 9.379, 8.549], [4.845, 5.37, 14.007], [2.872, 6.86, 5.794], [5.365, 10.351, 8.052], [4.226, 6.352, 9.541], [7.734, 9.245, 7.451], [3.319, 0.626, 10.287], [6.051, 6.814, 5.589], [9.383, 1.172, 10.149], [7.751, 3.126, 5.952], [9.822, 8.748, 12.807], [5.394, 2.168, 14.548], [9.81, 4.947, 11.611], [3.786, 5.33, 11.756], [1.903, 3.441, 7.038], [3.716, 3.984, 16.326], [0.908, 4.65, 6.515], [4.231, 2.985, 12.38], [4.126, 9.082, 12.511], [0.64, 10.018, 6.533], [0.274, 8.526, 6.042], [4.538, 0.976, 7.201], [0.481, 1.121, 9.951], [1.712, 7.989, 5.404], [9.302, 6.154, 15.575], [8.993, 3.654, 16.8], [2.124, 6.046, 21.949], [10.071, 2.702, 19.66], [10.098, 2.551, 21.743], [3.307, 9.171, 13.9], [2.125, 9.546, 21.952], [4.616, 2.573, 19.618], [4.539, 6.04, 19.666], [8.287, 2.122, 18.933], [9.883, 6.017, 19.614], [0.872, 4.475, 16.077], [3.591, 9.545, 23.35], [6.255, 0.802, 22.248], [7.371, 2.553, 21.95], [4.843, 6.051, 21.766], [6.255, 7.8, 22.248], [6.37, 4.672, 16.456], [4.886, 0.799, 23.722], [3.404, 7.71, 19.68], [7.701, 4.302, 23.766], [9.949, 9.402, 19.698], [3.478, 4.324, 19.37], [0.931, 2.55, 18.149], [7.368, 9.552, 21.953], [0.688, 9.606, 18.169], [3.591, 2.545, 23.35], [8.848, 2.55, 23.33], [10.14, 7.801, 23.697], [7.7, 0.803, 23.765], [10.096, 6.05, 21.743], [3.59, 6.045, 23.348], [4.843, 9.551, 21.766], [0.801, 7.832, 20.034], [2.0, 0.75, 18.539], [2.443, 7.795, 23.766], [8.786, 7.709, 19.952], [2.443, 4.295, 23.766], [4.886, 7.797, 23.723], [1.011, 0.796, 22.231], [5.873, 9.259, 18.104], [1.976, 7.924, 18.116], [1.011, 4.295, 22.228], [8.22, 0.996, 16.56], [2.442, 0.795, 23.771], [7.469, 4.052, 18.322], [8.848, 6.049, 23.33], [1.927, 4.445, 17.784], [0.811, 4.357, 20.042], [10.141, 4.297, 23.698], [5.505, 0.574, 16.628], [10.138, 0.8, 23.698], [4.886, 4.299, 23.724], [5.98, 7.763, 20.159], [4.844, 2.552, 21.767], [5.916, 0.766, 19.992], [5.027, 7.364, 15.405], [4.551, 9.494, 19.642], [0.777, 6.14, 18.121], [2.126, 2.544, 21.952], [7.318, 7.775, 18.514], [1.01, 7.796, 22.228], [8.847, 9.55, 23.33], [6.992, 0.712, 18.132], [7.37, 6.051, 21.951], [6.002, 4.304, 20.026], [5.634, 6.391, 18.035], [7.701, 7.8, 23.765], [6.255, 4.301, 22.249], [10.096, 9.55, 21.743], [3.213, 9.629, 18.104], [3.324, 0.79, 20.059], [2.299, 1.029, 13.114], [3.442, 2.109, 17.979], [9.402, 3.773, 14.382], [1.556, 6.141, 10.54], [7.56, 8.026, 16.382], [1.781, 9.997, 14.751], [2.937, 0.938, 15.725], [5.824, 9.142, 16.052], [6.454, 9.92, 14.342], [3.208, 6.209, 17.48], [6.474, 4.409, 12.252], [1.718, 8.717, 16.041], [8.38, 4.298, 12.646], [4.822, 5.573, 16.366], [9.063, 8.356, 14.181], [2.873, 1.837, 11.678], [8.276, 9.739, 18.696], [4.858, 10.531, 12.335], [6.291, 0.916, 13.4], [0.499, 0.801, 20.087], [9.245, 1.891, 15.355], [8.817, 4.301, 19.88], [4.369, 1.971, 16.195], [5.908, 2.63, 18.005], [8.272, 5.98, 18.229], [8.163, 1.502, 13.952]]}, "run_times": ["melt and quench of 2 cells with the learned potential PET-MAD, 64 runs (169 atoms): 3,470 to 7,090 s each on 4 vCPUs (AMD EPYC, Intel Xeon).", "r²SCAN relaxation, 128 runs (169 atoms): 114 to 1,054 s each on 16 vCPUs (AMD EPYC, Intel Xeon).", "HSE06 single point, 4 runs (169 atoms): 475 to 845 s each on 16 vCPUs (AMD EPYC, Intel Xeon)."]}